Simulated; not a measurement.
{"formula": "SrBi2Te4", "space_group": "R-3m", "property": "one free layer's structure and bands, and the energy to peel it off the crystal", "method": {"name": "r²SCAN+rVV10, with HSE06 for the gap that is marked so", "program": "dft", "known_error": "In our tests its exfoliation energies lay within the wide scatter of measurements for three crystals and 35% under the one measurement for a fourth, the gaps of 11 monolayers were on average a fifth narrower than tunnelling spectra give on a substrate (which itself narrows them), and the ionisation energies of three dichalcogenides were within 0.15 eV of the usual values on a substrate, so that with the narrow gaps their affinities came out 0.4 to 0.6 eV too large, while wide-gap BN's ionisation energy was 1.5 eV too small. Those tests were all without HSE06."}, "notes": ["The layer's other figures leave out spin–orbit coupling.", "The shortest contact between the crystal's layers is Te–Te.", "The layer was relaxed with about 14 Å of vacuum between its images, keeping its symmetry, and wasn't tested for distortions or unstable vibrations. Its cell is converged to about 0.3% by its stress, with any steps made between relaxations in fixed cells.", "The space group and the ground state are the bulk crystal's, as are the sizes of the errors in the later notes, though their warnings about the method hold for the layer too.", "The remaining notes are on the crystal's structure and ground state.", "Without spin–orbit coupling, the gap in r²SCAN+rVV10 of a compound of Pb, Bi or Po can be far wider than the real one, as it is in PbTe and Bi₂Te₃.", "With spin–orbit coupling a gap in r²SCAN+rVV10 is usually too narrow, so it needn't be nearer the real one than the gap without."], "caution": "Some of these results are doubtful; see the notes after them.", "values": {"exfoliation_energy_meV_per_Å2": 18.2, "exfoliation_energy_meV_per_atom": 45, "layer_band_gap_eV": 1.5, "layer_gap_is_direct": false, "layer_least_direct_gap_eV": 1.69, "layer_valence_top_at": "a point 0.3 of the way from Γ to K", "layer_conduction_bottom_at": "Γ", "layer_band_gap_hse06_eV": 1.71, "layer_band_gap_with_spin_orbit_eV": 0.63, "layer_ionisation_energy_eV": 5.84, "layer_electron_affinity_eV": 4.33, "layer_magnetic_order": "none", "layer_thickness_between_outermost_nuclei_Å": 11.45, "layer_strain_when_freed_percent": -0.4, "layer_spacing_in_the_crystal_Å": 14.39, "shortest_contact_between_layers_Å": 3.94}, "structure": {"free_layer": {"layer_group_in_its_standard_setting": "p-3m1", "cell": {"a": 4.464, "b": 4.464, "gamma": 120.0}, "columns": ["element", "x", "y", "height_Å"], "atoms": [["Sr", 0.0, 0.0, 0.0], ["Bi", 0.6667, 0.3333, -4.07], ["Bi", 0.3333, 0.6667, 4.07], ["Te", 0.0, 0.0, -5.727], ["Te", 0.3333, 0.6667, -2.034], ["Te", 0.6667, 0.3333, 2.034], ["Te", 0.0, 0.0, 5.727]], "relaxed_in": "r²SCAN+rVV10"}, "bulk_crystal": {"cell": {"a": 4.482, "c": 43.178}, "sites": [["Sr", "3a", 0, 0, 0], ["Bi", "6c", 0, 0, 0.4273], ["Te", "6c", 0, 0, 0.1322], ["Te", "6c", 0, 0, 0.2864]], "relaxed_in": "r²SCAN+rVV10", "starting_structure": "a calculated one, made by putting other elements into a structure from the Materials Project or the Crystallography Open Database and relaxing it with the learned potential PET-OMat"}}, "ground_state": {"method": "r²SCAN+rVV10", "program": "dft", "energy_above_hull_meV_per_atom": 39, "magnetic_order": "none"}, "notes_on_the_results": {"notes": ["Where the edges lie is less sure than the gap, since other valleys may come close.", "In HSE06, by the DFT code, at the same positions and without spin–orbit coupling, the layer's gap is 1.71 eV, indirect by 0.20 eV. The crystal's gap in HSE06 is 1.12 eV.", "In the DFT code's r²SCAN+rVV10, the layer's gap is 0.63 eV with spin–orbit coupling and 1.50 eV without."]}, "run_times": {"this_property": ["r²SCAN+rVV10 single point, 7 runs (7 atoms): from 8 s (49 k-points, cell with vacuum) to 14 s (147 k-points) on 4 vCPUs (AMD EPYC), summing to 83 s.", "r²SCAN+rVV10 single point (7 atoms, 147 k-points): 10 s on 16 vCPUs (AMD EPYC).", "r²SCAN+rVV10 relaxation in a fixed cell, 3 runs (7 atoms, 49 k-points, cell with vacuum): from 19 s to 22 s (both of those: 5 steps) on 4 vCPUs (AMD EPYC), summing to 62 s.", "r²SCAN+rVV10 single point with band energies, 4 runs (7 atoms, 25 k-points, cell with vacuum): from 9 s (bands at 14 k-points) to 22 s (bands at 27 k-points) on 4 vCPUs (AMD EPYC), summing to 66 s.", "HSE06 single point with band energies (7 atoms, 25 k-points, bands at 1 k-point, cell with vacuum): 22 s on 16 vCPUs (AMD EPYC).", "HSE06 single point (7 atoms, 100 k-points): 17 s on 16 vCPUs (AMD EPYC).", "r²SCAN+rVV10+SOC single point with band energies, 2 runs (7 atoms, 25 k-points, cell with vacuum): 8 s (bands at 10 k-points) and 14 s (with a search for the band edges over many further k-points) on 16 vCPUs (AMD EPYC).", "Together these used 33 vCPU-minutes."]}}